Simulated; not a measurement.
{"formula": "Ba5ZnGa2", "space_group": "I4/mcm", "property": "Bader charges", "method": {"name": "r²SCAN, with Bader's analysis of the density", "program": "our DFT code", "known_error": "In our tests on over 100 crystals, our DFT code's and VASP's mean charges of an element differed by 0.01 e in the median, and by about 0.3 e at most, in perchlorates, where our DFT code's match a calculation with all the electrons."}, "notes": ["A Bader charge is not an oxidation state: in a salt it's usually smaller, and in an alloy it also counts how the atoms share the space.", "Our own script averages the atoms' charges, and gives any maximum of the density on a bond between two like atoms of a non-metal or metalloid to those atoms.", "The remaining notes are on the crystal's structure and ground state.", "r²SCAN can give a metal moments that are too large, or that the real one lacks, and can choose the wrong order."], "caution": "Some of these results are doubtful; see the notes after them.", "values": {"mean_charges_e": null}, "structure": {"cell": {"a": 8.679, "c": 17.578}, "sites": [["Ba", "4c", 0, 0, 0], ["Ba", "16l", 0.1798, 0.6798, 0.1431], ["Zn", "4a", 0, 0, 0.25], ["Ga", "8h", 0.3992, 0.8992, 0]], "relaxed_in": "r²SCAN", "starting_structure": "a calculated one from the Alexandria database"}, "ground_state": {"method": "r²SCAN", "program": "our DFT code", "energy_above_hull_meV_per_atom": 31, "magnetic_order": "ferromagnetic"}, "notes_on_the_results": {"notes": ["A run for this analysis departs from the ground state's: a moment differs by 0.83 μB. So one of the two isn't converged, or they are in different states. For that reason its figures, which follow, don't count as the crystal's values.", "Bader charges, in e, as each element's mean: Ba +0.92, Zn −1.75 and Ga −1.42.", "The atoms' regions have mean volumes, in Å³, of: Ba 38.5, Zn 55.8 and Ga 41.5."]}, "run_times": {"this_property": ["Our DFT code, r²SCAN single point with Bader charges, 2 runs (16 atoms, 128 k-points, spin-polarised): 2.4 to 2.7 min each on 16 vCPUs."]}}